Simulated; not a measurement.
{"formula": "Na2ZnS2", "space_group": "Ibam", "property": "band gap", "method": {"name": "HSE06, without phonons or spin–orbit coupling, but for the values that name the coupling", "program": "dft", "known_error": "In our tests on 150 semiconductors to which it gave 1 to 4 eV, HSE06 missed the measured gap by 0.3 eV on average, and was up to about 1 eV too narrow in ionic ones."}, "structure": {"cell": {"a": 6.377, "b": 11.155, "c": 5.863}, "sites": [["Na", "8j", 0.1532, 0.3578, 0], ["Zn", "4a", 0, 0, 0.25], ["S", "8j", 0.2136, 0.1116, 0]], "relaxed_in": "r²SCAN", "starting_structure": "a calculated one from the Materials Project"}, "values": {"band_gap_eV": 3.57, "gap_type": "direct", "valence_top_at": "Γ", "conduction_bottom_at": "Γ", "least_direct_gap_eV": 3.57, "band_gap_with_spin_orbit_eV": 3.56}, "ground_state": {"method": "r²SCAN", "program": "dft", "energy_above_hull_meV_per_atom": 10, "band_gap_eV": 3.1, "magnetic_order": "none"}, "notes_on_the_results": {"notes": ["The gap with spin–orbit coupling is HSE06's, less the 0.01 eV that the coupling takes from the gap in r²SCAN on this structure."]}, "run_times": {"this_property": ["HSE06 single point with band energies (10 atoms, 32 k-points, bands at 3 k-points): 15 s on 16 vCPUs (AMD EPYC).", "r²SCAN+SOC single point with band energies (10 atoms, 48 k-points, with a search for the band edges over many further k-points): 8 s on 16 vCPUs (AMD EPYC).", "Together these used 6.1 vCPU-minutes.", "Of these, the runs added for a study of the band edges with spin–orbit coupling (methods run: r²SCAN+SOC) used 2.1 vCPU-minutes.", "A calculation may also rest on runs that weren't added for it."]}}